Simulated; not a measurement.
{"formula": "In3SnBi2", "space_group": "C2/c", "property": "Mössbauer parameters", "of": {"nucleus": "119Sn"}, "method": {"name": "r²SCAN+rVV10", "program": "dft", "known_error": "In our tests its isomer shifts missed 27 measured ones by 0.12 mm/s on average, and its splittings were typically a quarter off, and too large for tin(II)."}, "notes": ["The parameters are for atoms at rest. Velocities are for the γ ray of 23.87 keV. The splitting has the sign of eQVzz, for the excited level's tabulated quadrupole moment Q of −132 mb (Stone, IAEA, INDC(NDS)-0833, 2021).", "The isomer shift is against CaSnO₃ or SnO₂, from the density at the nucleus by a straight line that is fitted to the measured shifts of 27 sites. How well it ranks similar crystals hasn't been tested.", "Spin–orbit coupling is left out, which can move the gradients at and beside In, Sn and Bi. In our tests it moved some heavy elements' by next to nothing, and Bi's in Bi₂Se₃ by over half."], "caution": "The crystal's structure or ground state is in some doubt; see the notes after the results.", "structure": {"cell": {"a": 7.052, "b": 9.931, "c": 9.964, "beta": 93.53}, "sites": [["In", "4e", 0, 0.1361, 0.25], ["In", "8f", 0.2274, 0.3984, 0.032], ["Sn", "4e", 0, 0.532, 0.25], ["Bi", "8f", 0.1655, 0.1704, 0.6205]], "relaxed_in": "r²SCAN+rVV10", "starting_structure": "a calculated one from the Alexandria database"}, "values": {"sites": {"Sn": {"isomer_shift_mm_per_s": 2.79, "quadrupole_splitting_mm_per_s": 0.76, "Vzz_1e21_V_per_m2": -9.15, "asymmetry": 0.04, "Vzz_axis": "at 30° to its shortest bond (to In)"}}}, "ground_state": {"method": "r²SCAN+rVV10", "program": "dft", "energy_above_hull_meV_per_atom": 109, "magnetic_order": "none"}, "notes_on_the_results": {"notes": ["By Löwdin's projections, Sn's valence shell holds 1.60 s and 2.37 p electrons, of which the p orbital along the axis of Vzz holds 0.87 electrons, and the two across it 0.75 each on average. These counts move charge from anions to cations, so they compare only between sites with like neighbours, and to about 0.03 electron. In our tests an imbalance of under 0.2 electron followed the gradient poorly. In a few test crystals an s electron was worth about +3.6 mm/s of shift, and a p electron −0.4.", "The remaining notes are on the crystal's structure and ground state.", "The crystal's relaxation moved far from the starting structure."]}, "run_times": {"this_property": ["r²SCAN+rVV10 single point with electric field gradients, 2 runs (12 atoms): 19 s (252 k-points) and 22 s (540 k-points) on 16 vCPUs (Intel Xeon).", "r²SCAN+rVV10 single point (12 atoms, 252 k-points): 30 s on 16 vCPUs (Intel Xeon).", "Together these used 19 vCPU-minutes."]}}